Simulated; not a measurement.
{"formula": "U2RuC2", "space_group": "I4/mmm", "property": "optical response and colour of a metal", "method": {"name": "r²SCAN", "program": "dft", "known_error": "In our tests on 21 metals, its reflectance near 633 nm missed the measured one by 4 percentage points in the median, but by 19 to 28 in copper, TiN and AuAl₂, and in an earlier test by 38 in VN."}, "notes": ["The spectrum is that of independent particles, without local fields or spin–orbit coupling. The free electrons' damping isn't calculated, but taken as 0.1 eV. The transitions between bands are smeared by 0.1 eV, and their lifetimes, which would smooth peaks and dips, are left out.", "A reflectance is a flat surface's at normal incidence, and the colour is that of its mirror reflection in daylight. They and ε are means over polarisations. The film is free-standing and has that mean ε, and the sunlight is AM1.5G. The sphere is far smaller than the wavelength, and a value for a range is a mean over photon energy.", "These are the figures of the magnetic order that is given, and can change much with that order. The plasma energy and colour can be far off if the moments are false. Correlation, which makes the electrons of a narrow f band heavier, is left out, so the real plasma energies are probably lower. r²SCAN misplaces the f levels of uranium, so the transitions from or to them are unreliable.", "The lowest plasmon is taken as the first energy at which ε₁ rises through zero with an ε₂ under 2, or under 5 if that zero is sharp. The strongest peak of energy loss can lie far higher. Over 8 eV ε₁ often grazes zero, so the plasmon can be many eV wide, and another zero could have counted. Its energy hasn't been tested against measurement.", "The remaining notes are on the crystal's structure and ground state.", "A partly filled 5f shell has several states in r²SCAN, and a calculation can end in one that is up to 0.1 eV per atom above the lowest, with another gap and another ranking of the magnetic orders. In our tests, r²SCAN's volumes for metals with moments on uranium ran from 4% too small to 7% too large. In our tests against measurement, r²SCAN bound uranium's carbides too weakly, by 0.05 to 0.3 eV per atom, and most where they have least carbon.", "DFT can miss strong correlation in the 5f bands of uranium, so the real states at the Fermi level may be quite different.", "r²SCAN can give a metal moments that are too large, or that the real one lacks, and can choose the wrong order."], "caution": "The crystal's structure or ground state is in some doubt; see the notes after the results.", "values": {"unscreened_plasma_energy_of_free_electrons_eV": 2.9, "least_unscreened_plasma_energy_over_polarisations_eV": 0.65, "polarisation_of_plasmon_and_onset": "across c", "lowest_plasmon_eV": 17.17, "interband_onset_eV": null, "reflectance_percent": {"450 nm": 53, "550 nm": 53, "633 nm": 54, "650 nm": 56}, "permittivity_at_633_nm": {"ε1": 1.6, "ε2": 22}, "interband_ε2": {"0.5 eV": 82, "0.75 eV": 43, "1 eV": 31, "1.25 eV": 33, "1.5 eV": 32, "2 eV": 21, "3 eV": 18, "5 eV": 9.4}, "colour_CIELAB": {"L*": 78, "a*": 0, "b*": 0, "C*": 0}, "sunlight_absorbed_by_an_opaque_piece_percent": 42, "daylight_through_a_10_nm_film_percent": 20, "width_of_hyperbolic_range_eV": 0.0, "absorption_of_a_small_sphere_in_water_um2_per_um3": {"400 to 700 nm": 12, "700 to 1350 nm": 3.9}, "mean_interband_ε2_from_800_to_2500_nm": 40}, "structure": {"cell": {"a": 3.429, "c": 12.67}, "sites": [["U", "4e", 0, 0, 0.3551], ["Ru", "2a", 0, 0, 0], ["C", "4e", 0, 0, 0.1713]], "relaxed_in": "r²SCAN", "starting_structure": "a calculated one from the Materials Project"}, "ground_state": {"method": "r²SCAN", "program": "dft", "energy_above_hull_meV_per_atom": 0, "magnetic_order": "antiferromagnetic"}, "notes_on_the_results": {"notes": ["The free electrons' plasma energy is 2.90 eV (3.5 across c and 0.6 along c). The plasmon is given for light polarised across c, where the crystal conducts best. That polarisation's ε₁ first rises through zero at 0.36 eV, but with an ε₂ of 125 that is too damped to count as a plasmon. The lowest zero that is sharp, or has little loss, is the plasmon at 17.17 eV.", "Up to 8 eV, the mean ε₂ of the transitions between bands has a local peak of 84 at 0.4 eV. For light polarised across c, the ε₂ of the transitions between bands is already over 1 at 0.3 eV, the lowest energy that is looked at, so no onset is given. A clear window, in which it stays under 1 just above the plasmon, is looked for only where the plasmon lies under 5 eV.", "The absorption of a small sphere of it in water has no strong, clear peak between 0.5 and 5 eV, but rises to 54 μm² per μm³ by 5 eV. The sphere's plasmon needs ε₁ near −3.5 and a small ε₂.", "From 0.42 eV to 1.16 eV, ε₁ is negative for one polarisation and positive for another, and that is the widest of several such stretches. But to count as hyperbolic it has to be larger in size than ε₂ in both, and no such range is 0.05 eV wide. Within that stretch it comes nearest at 0.76 eV, where ε is −22 + 52i across c and 32 + 26i along c.", "The remaining notes are on the crystal's structure and ground state.", "The ground state's moments on uranium are the spins alone, without the orbital moments that spin–orbit coupling brings. The real moments on uranium, and their order, may be quite different, and in many such metals they vanish."]}, "run_times": {"this_property": ["r²SCAN single point with independent-particle optics (10 atoms, 576 k-points, 104 empty bands, spin-polarised): 72 min on 4 vCPUs (AMD EPYC)."]}}